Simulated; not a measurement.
{"formula": "Mn3W(PO4)6", "space_group": "R3", "property": "electric field gradients and quadrupole couplings", "method": {"name": "r²SCAN+U (U = 1.7 eV on Mn and 3 eV on W)", "program": "dft", "known_error": "In our tests on 74 crystals, none a known magnet or with a U, 83 quadrupole couplings lay typically 10% from the measured ones, but small ones can be far off, and in four salts with nearly degenerate d orbitals Fe's Mössbauer splittings were mostly 1.6 to 3 times too large."}, "notes": ["The gradients are for atoms at rest. Vzz is the tensor's principal value of largest size. A coupling is the size of eQVzz/h, for the isotope's tabulated quadrupole moment Q (Stone, IAEA, INDC(NDS)-0833, 2021). A site's number counts its element's sites in the structure's order.", "Spin–orbit coupling is left out, which can move the gradients at and beside W. In our tests it moved some heavy elements' by next to nothing, and Bi's in Bi₂Se₃ by over half.", "We haven't compared a gradient at W with measurement, so the known error doesn't cover it.", "The gradients are those of the magnetic state, whose order, uneven filling of the orbitals or slight distortion can give a site a gradient or an asymmetry that the structure's symmetry forbids. Where it makes a site's atoms differ, the largest is given. An NQR line leaves out the hyperfine field of that order, which would split it.", "The remaining notes are on the crystal's structure and ground state.", "In our tests on oxides, the gap in r²SCAN with a U missed measured ones by 0.5 eV on average, and was about as often too wide as too narrow.", "r²SCAN+U can choose the wrong magnetic order, or give one to a crystal that really has none."], "caution": "The crystal's structure or ground state is in some doubt; see the notes after the results.", "values": {"sites": {"Mn1": {"Vzz_1e21_V_per_m2": -0.113, "asymmetry": 0.0, "Vzz_axis": "along c", "isotope": "55Mn", "quadrupole_coupling_size_MHz": 0.898, "highest_NQR_line_MHz": 0.27}, "Mn2": {"Vzz_1e21_V_per_m2": -0.035, "asymmetry": 0.0, "Vzz_axis": "along c", "isotope": "55Mn", "quadrupole_coupling_size_MHz": 0.278, "highest_NQR_line_MHz": 0.083}, "Mn3": {"Vzz_1e21_V_per_m2": 0.097, "asymmetry": 0.0, "Vzz_axis": "along c", "isotope": "55Mn", "quadrupole_coupling_size_MHz": 0.774, "highest_NQR_line_MHz": 0.232}, "W": {"Vzz_1e21_V_per_m2": -0.78, "asymmetry": 0.0}, "P1": {"Vzz_1e21_V_per_m2": 3.83, "asymmetry": 0.15}, "P2": {"Vzz_1e21_V_per_m2": 3.6, "asymmetry": 0.53}, "O1": {"Vzz_1e21_V_per_m2": 9.5, "asymmetry": 0.14, "isotope": "17O", "quadrupole_coupling_size_MHz": 5.88, "highest_NQR_line_MHz": 1.76}, "O2": {"Vzz_1e21_V_per_m2": 11.4, "asymmetry": 0.4, "isotope": "17O", "quadrupole_coupling_size_MHz": 7.03, "highest_NQR_line_MHz": 2.05}, "O3": {"Vzz_1e21_V_per_m2": 11.3, "asymmetry": 0.41, "isotope": "17O", "quadrupole_coupling_size_MHz": 7.01, "highest_NQR_line_MHz": 2.04}, "O4": {"Vzz_1e21_V_per_m2": 12.0, "asymmetry": 0.23, "isotope": "17O", "quadrupole_coupling_size_MHz": 7.45, "highest_NQR_line_MHz": 2.21}, "O5": {"Vzz_1e21_V_per_m2": 10.1, "asymmetry": 0.18, "isotope": "17O", "quadrupole_coupling_size_MHz": 6.26, "highest_NQR_line_MHz": 1.87}, "O6": {"Vzz_1e21_V_per_m2": 11.1, "asymmetry": 0.5, "isotope": "17O", "quadrupole_coupling_size_MHz": 6.88, "highest_NQR_line_MHz": 1.98}, "O7": {"Vzz_1e21_V_per_m2": 11.6, "asymmetry": 0.47, "isotope": "17O", "quadrupole_coupling_size_MHz": 7.17, "highest_NQR_line_MHz": 2.07}, "O8": {"Vzz_1e21_V_per_m2": 11.3, "asymmetry": 0.3, "isotope": "17O", "quadrupole_coupling_size_MHz": 7.02, "highest_NQR_line_MHz": 2.07}}}, "structure": {"cell": {"a": 8.169, "c": 21.619}, "sites": [["Mn", "3a", 0, 0, 0], ["Mn", "3a", 0, 0, 0.2124], ["Mn", "3a", 0, 0, 0.5078], ["W", "3a", 0, 0, 0.7193], ["P", "9b", 0.0037, 0.291, 0.6057], ["P", "9b", 0.0099, 0.7302, 0.1107], ["O", "9b", -0.0149, 0.8045, 0.7693], ["O", "9b", 0.0845, 0.2202, 0.2617], ["O", "9b", 0.0854, 0.218, 0.556], ["O", "9b", 0.0125, 0.817, 0.0485], ["O", "9b", 0.1468, 0.4766, 0.3342], ["O", "9b", 0.1999, 0.7469, 0.8292], ["O", "9b", 0.1401, 0.5001, 0.6137], ["O", "9b", 0.2034, 0.7558, 0.1234]], "relaxed_in": "r²SCAN+U (U = 1.7 eV on Mn and 3 eV on W)", "starting_structure": "a calculated one from the Materials Project"}, "ground_state": {"method": "r²SCAN+U", "program": "dft", "energy_above_hull_meV_per_atom": 10, "magnetic_order": "ferrimagnetic"}, "notes_on_the_results": {"notes": ["By Löwdin's projections, Mn1's d orbitals hold 4.85 electrons, and dxy + dx²−y² − (dxz + dyz)/2 − dz² is +0.02, with z along the axis of Vzz; Mn2's d orbitals hold 4.85 electrons, and dxy + dx²−y² − (dxz + dyz)/2 − dz² is −0.02, with z along the axis of Vzz; Mn3's d orbitals hold 4.85 electrons, and dxy + dx²−y² − (dxz + dyz)/2 − dz² is −0.02, with z along the axis of Vzz. These counts move charge from anions to cations, so they compare only between sites with like neighbours, and to about 0.03 electron. A positive imbalance makes Vzz more positive, but uneven p orbitals, which aren't counted, often outweigh it.", "The remaining notes are on the crystal's structure and ground state.", "The crystal's relaxation moved far from the starting structure."]}, "run_times": {"this_property": ["r²SCAN+U single point with electric field gradients (34 atoms, 128 k-points, spin-polarised): 56 s on 16 vCPUs (AMD EPYC).", "r²SCAN+U single point (34 atoms, 128 k-points, spin-polarised): 80 s on 16 vCPUs (AMD EPYC).", "Together these used 36 vCPU-minutes."]}}